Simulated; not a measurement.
{"material": "amorphous SiO₂/largely crystalline HfO₂ with an oxide layer of 75% La and 25% Rb", "family": "dipole layers between amorphous silica and largely crystalline hafnia", "design": {"dopant": "Rb", "codopant": "La", "share": 75}, "added_cations_1e14_per_cm2": {"La": 5.44, "Rb": 1.81}, "method": "Learned potentials made this structure. NEP89 quenched the two films, and PET-MAD relaxed them, and then, with every mass set to 25 u, melted the middle of the stack at 5000 K, held it at 3200 K for 4.5 ps, cooled it to 1400 K in 9 ps and then to 100 K, and relaxed it. r²SCAN at 500 eV (PAW, Γ point, dipole correction) then relaxed it for up to 12 steps, towards 0.12 eV/Å. Atoms tagged 0 stayed where the potentials put them, and those tagged 2 moved as one body. The undoped stacks' and crystalline oxides' values were calculated beforehand in the DFT code, with the same PAW files. A threshold shift is the vacuum step of a blank, which is the same stack with a layer of HfO₂, less this stack's.", "check_against_measurements": "This method missed its check: for six elements, differences between mean shifts were 0.32 V off, where 0.25 was allowed and predicting no change gives 0.44. That supports a large change's direction, and not its size. The other quantities are unchecked. No measured shift was compared for Rb.", "limits": "There is no silicon channel, gate metal or fixed charge, and the layer was put at the interface by hand. The potentials have no explicit long-range electrostatics. PET-MAD's energies favour large dipoles more than r²SCAN's do, so it probably exaggerates differences between layers. The slab's free faces can set its gap. The melt's height is fixed by an assumed volume for each oxide, which the added thickness mostly repeats.", "note": "This is one small glass. Its step scatters from glass to glass by 0.6 to 1.2 V, depending on the layer, so only the mean of many is a prediction. A state's shares are as the DFT code divides it among the atoms, and another division would give other shares.", "zero_of_the_shifts": "The blank only adds HfO₂ to HfO₂, which should shift nothing, yet its vacuum step lies 0.26 ± 0.05 V from that of the stack with no layer, for an unknown cause. So the zero of these shifts is unsure by about that much, and those from the blank were mostly more negative than the measured ones.", "threshold_shift_of_all_cells_V": {"mean": -1.153, "standard_error": 0.085, "cells": 126, "mean_from_the_stack_with_no_layer": -0.885}, "r2SCAN": {"vacuum_step_hafnia_less_silica_eV": 0.06, "slab_gap_eV": 3.796, "highest_filled_state_shares": {"Si": 0.01, "O": 0.86, "Hf": 0.0, "Rb": 0.0, "La": 0.13}, "lowest_empty_state_shares": {"Si": 0.27, "O": 0.67, "Hf": 0.0, "Rb": 0.03, "La": 0.02}, "threshold_shift_V": -1.893, "largest_force_left_eV_per_angstrom": 0.097, "dopants": {"La": {"effective_coordination_number": 5.04, "oxygen_bond_angstrom": 2.384, "share_of_its_oxygens_on_Si": 0.36, "share_of_its_oxygens_on_Hf": 0.6}, "Rb": {"effective_coordination_number": 6.05, "oxygen_bond_angstrom": 2.969, "share_of_its_oxygens_on_Si": 0.92, "share_of_its_oxygens_on_Hf": 0.15}}, "Si_O_Si_bridges": 43, "oxygens_on_one_Si": 10, "O_O_bonds": 0}, "structure_from_the_learned_potentials": {"cell_angstrom": [10.5, 10.5, 30.0], "elements": "Si O O O O Si O Si O O O O O O O O Si O O O O Si Si O Si Si Si Si O O O O O O O O O Si O O O Si Si O O O Si O Si Si Si Si O O Si O O O O O O O Si Si O O Si Si O Si O O Hf O O O Hf O O Hf O Hf Hf Hf O O O Hf Hf Hf O O O O O O O O O O O Hf O Hf Hf O O O Hf Hf O Hf O Hf O O O O O Hf Hf O O O O O Hf O O O O Hf Hf O Hf O O O O O O O Hf Hf Rb O O Rb La La La O La O La O O O La O O O", "tags": "111110011001101000000000011101110111111111001001100110110110101100000001212111111121211212121212122122221121111111212222212221112212211122221222111111111111111111", "positions_angstrom": [[1.049, 9.394, 11.469], [6.661, 4.611, 12.019], [8.003, 10.277, 13.286], [2.368, 9.505, 12.404], [4.191, 0.074, 10.712], [8.188, 0.898, 7.082], [1.486, 5.811, 5.433], [3.457, 0.239, 12.193], [0.345, 5.694, 12.415], [5.612, 6.841, 7.43], [10.018, 4.666, 8.692], [8.64, 3.735, 10.567], [10.399, 10.3, 12.224], [2.063, 1.444, 8.053], [0.436, 7.925, 11.236], [3.98, 1.221, 6.105], [5.26, 0.381, 6.675], [0.76, 6.857, 7.749], [5.217, 0.581, 8.276], [10.128, 4.132, 6.186], [8.543, 2.496, 7.409], [6.962, 6.324, 8.228], [1.515, 7.2, 6.342], [6.756, 0.891, 6.27], [4.861, 9.972, 9.384], [1.776, 5.554, 11.669], [9.584, 2.435, 10.833], [8.048, 5.114, 15.894], [9.312, 0.175, 6.108], [2.579, 5.219, 14.5], [8.63, 6.34, 11.296], [2.865, 6.588, 12.294], [3.102, 7.544, 6.556], [0.141, 2.693, 12.022], [4.322, 0.378, 13.52], [2.591, 1.579, 11.819], [6.232, 9.356, 9.954], [9.874, 7.003, 12.175], [1.495, 10.184, 10.133], [10.425, 1.77, 9.564], [6.745, 5.477, 9.619], [6.123, 4.726, 13.576], [1.259, 4.335, 6.147], [4.125, 8.691, 8.691], [1.638, 5.642, 10.022], [7.865, 5.227, 7.363], [2.407, 1.551, 6.423], [8.618, 9.255, 10.717], [8.768, 10.361, 11.905], [0.943, 5.465, 8.57], [9.067, 4.085, 7.442], [7.713, 9.161, 9.385], [8.48, 1.334, 11.277], [0.387, 9.993, 7.972], [1.687, 2.682, 12.594], [9.329, 1.28, 15.389], [1.448, 0.438, 5.727], [7.75, 3.592, 16.284], [5.015, 5.916, 13.585], [7.754, 7.709, 8.661], [2.33, 4.051, 11.948], [8.077, 10.421, 8.427], [7.732, 5.059, 10.897], [3.462, 6.352, 13.833], [0.643, 8.482, 5.79], [5.111, 9.277, 6.351], [0.287, 9.986, 6.349], [4.492, 8.036, 7.234], [2.027, 2.975, 5.689], [0.948, 0.635, 8.974], [1.867, 4.512, 7.65], [3.509, 7.65, 14.843], [8.436, 9.718, 23.028], [2.224, 5.933, 17.186], [4.555, 9.711, 24.514], [5.997, 2.577, 20.337], [9.845, 0.737, 20.354], [5.965, 0.753, 16.484], [5.871, 9.825, 20.12], [2.093, 6.079, 19.255], [6.142, 4.609, 18.788], [4.744, 7.969, 20.299], [0.601, 0.956, 24.125], [2.298, 9.98, 19.096], [7.321, 0.969, 22.745], [8.595, 6.232, 20.891], [8.589, 7.858, 18.813], [5.852, 0.964, 24.139], [7.226, 6.25, 19.124], [3.193, 6.202, 23.034], [1.113, 1.282, 19.368], [1.746, 9.704, 24.553], [5.922, 6.278, 20.723], [4.555, 6.205, 24.516], [3.42, 6.291, 20.86], [1.748, 6.201, 24.553], [2.554, 2.657, 16.985], [7.0, 6.217, 24.567], [1.75, 2.702, 24.552], [0.669, 6.253, 20.738], [4.605, 4.461, 22.551], [0.603, 7.954, 24.13], [4.601, 0.959, 22.553], [0.602, 4.454, 24.128], [9.593, 7.284, 17.01], [0.667, 7.945, 15.835], [4.558, 2.713, 24.508], [0.986, 4.174, 19.207], [4.859, 0.971, 20.531], [9.938, 7.913, 20.367], [8.811, 4.816, 18.808], [2.469, 2.766, 18.973], [3.519, 4.524, 19.021], [9.925, 4.611, 20.434], [9.848, 0.968, 22.541], [3.427, 2.696, 20.894], [9.852, 7.962, 22.546], [4.605, 7.953, 22.556], [9.805, 9.717, 24.499], [5.852, 4.464, 24.141], [8.438, 6.217, 23.034], [3.4, 9.735, 20.852], [7.323, 7.965, 22.748], [7.001, 2.715, 24.561], [6.998, 9.715, 24.558], [8.746, 9.624, 20.963], [4.925, 4.452, 20.417], [0.661, 9.522, 20.193], [2.074, 0.954, 22.737], [9.807, 6.212, 24.507], [9.097, 2.708, 20.748], [8.436, 2.718, 23.03], [3.191, 9.705, 23.036], [2.462, 9.832, 17.009], [2.457, 7.793, 16.555], [5.848, 7.71, 18.612], [9.85, 4.466, 22.545], [2.079, 7.952, 22.744], [7.323, 4.47, 22.75], [2.075, 4.453, 22.739], [8.649, 0.751, 18.79], [9.809, 2.714, 24.501], [5.854, 7.961, 24.143], [3.191, 2.705, 23.03], [6.587, 8.146, 14.259], [3.735, 0.997, 18.833], [9.654, 5.49, 15.883], [4.282, 3.265, 10.038], [1.203, 4.152, 15.781], [10.145, 9.873, 14.762], [3.756, 1.092, 15.786], [8.669, 8.884, 16.307], [7.602, 2.832, 18.488], [5.661, 3.306, 14.095], [7.108, 9.645, 17.998], [7.586, 6.31, 16.916], [0.524, 7.415, 18.503], [1.776, 2.429, 14.165], [7.283, 1.675, 14.725], [7.393, 5.356, 14.408], [3.122, 8.0, 18.837], [9.413, 7.845, 13.413]]}, "structure_after_r2SCAN": {"cell_angstrom": [10.5, 10.5, 30.0], "elements": "Si O O O O Si O Si O O O O O O O O Si O O O O Si Si O Si Si Si Si O O O O O O O O O Si O O O Si Si O O O Si O Si Si Si Si O O Si O O O O O O O Si Si O O Si Si O Si O O Hf O O O Hf O O Hf O Hf Hf Hf O O O Hf Hf Hf O O O O O O O O O O O Hf O Hf Hf O O O Hf Hf O Hf O Hf O O O O O Hf Hf O O O O O Hf O O O O Hf Hf O Hf O O O O O O O Hf Hf Rb O O Rb La La La O La O La O O O La O O O", "tags": "111110011001101000000000011101110111111111001001100110110110101100000001212111111121211212121212122122221121111111212222212221112212211122221222111111111111111111", "positions_angstrom": [[1.01, 9.365, 11.492], [6.57, 4.714, 11.893], [7.849, 10.124, 13.167], [2.347, 9.439, 12.401], [4.19, 0.016, 10.73], [8.188, 0.898, 7.082], [1.486, 5.811, 5.433], [3.449, 0.158, 12.215], [0.285, 5.617, 12.33], [5.612, 6.841, 7.43], [10.018, 4.666, 8.692], [8.552, 3.668, 10.502], [10.355, 10.23, 12.292], [2.063, 1.444, 8.053], [0.425, 7.893, 11.217], [3.98, 1.221, 6.105], [5.26, 0.381, 6.675], [0.76, 6.857, 7.749], [5.217, 0.581, 8.276], [10.128, 4.132, 6.186], [8.543, 2.496, 7.409], [6.962, 6.324, 8.228], [1.515, 7.2, 6.342], [6.756, 0.891, 6.27], [4.861, 9.972, 9.384], [1.745, 5.468, 11.648], [9.53, 2.386, 10.773], [7.743, 4.735, 15.832], [9.312, 0.175, 6.108], [2.336, 5.065, 14.467], [8.64, 6.302, 11.143], [2.815, 6.488, 12.317], [3.102, 7.544, 6.556], [0.107, 2.648, 11.93], [4.326, 0.239, 13.539], [2.607, 1.504, 11.816], [6.244, 9.369, 9.944], [9.845, 6.939, 12.086], [1.434, 10.192, 10.164], [10.379, 1.758, 9.494], [6.708, 5.451, 9.564], [6.017, 4.534, 13.426], [1.259, 4.335, 6.147], [4.125, 8.691, 8.691], [1.64, 5.638, 10.011], [7.865, 5.227, 7.363], [2.407, 1.551, 6.423], [8.666, 9.217, 10.664], [8.745, 10.293, 11.882], [0.943, 5.465, 8.57], [9.067, 4.085, 7.442], [7.721, 9.156, 9.372], [8.463, 1.266, 11.247], [0.387, 9.993, 7.972], [1.638, 2.584, 12.531], [8.92, 0.965, 15.403], [1.448, 0.438, 5.727], [7.27, 3.245, 16.143], [4.855, 5.646, 13.647], [7.754, 7.709, 8.661], [2.291, 3.958, 11.906], [8.077, 10.421, 8.427], [7.707, 5.039, 10.815], [3.319, 6.152, 13.869], [0.643, 8.482, 5.79], [5.111, 9.277, 6.351], [0.287, 9.986, 6.349], [4.492, 8.036, 7.234], [2.027, 2.975, 5.689], [0.948, 0.635, 8.974], [1.867, 4.512, 7.65], [3.352, 7.425, 14.907], [8.031, 9.245, 22.912], [1.852, 5.506, 17.138], [4.15, 9.238, 24.398], [5.563, 2.1, 20.183], [9.421, 0.284, 20.257], [5.629, 0.458, 16.546], [5.461, 9.358, 20.03], [1.708, 5.615, 19.188], [5.742, 4.164, 18.671], [4.372, 7.512, 20.191], [0.196, 0.484, 24.009], [1.837, 9.478, 19.04], [6.916, 0.496, 22.629], [8.189, 5.766, 20.774], [8.24, 7.394, 18.708], [5.447, 0.491, 24.023], [6.847, 5.785, 19.013], [2.788, 5.729, 22.918], [0.666, 0.801, 19.239], [1.341, 9.231, 24.437], [5.528, 5.812, 20.611], [4.15, 5.733, 24.4], [3.025, 5.834, 20.752], [1.342, 5.729, 24.437], [2.169, 2.225, 16.922], [6.595, 5.745, 24.451], [1.345, 2.23, 24.436], [0.249, 5.794, 20.601], [4.2, 3.989, 22.435], [0.198, 7.482, 24.014], [4.196, 0.486, 22.437], [0.197, 3.982, 24.012], [9.282, 6.891, 16.925], [0.347, 7.494, 15.731], [4.153, 2.241, 24.392], [0.585, 3.708, 19.123], [4.432, 0.495, 20.412], [9.545, 7.473, 20.284], [8.412, 4.338, 18.679], [2.031, 2.283, 18.913], [3.109, 4.041, 18.937], [9.499, 4.14, 20.314], [9.443, 0.496, 22.425], [3.0, 2.193, 20.785], [9.447, 7.49, 22.43], [4.2, 7.481, 22.44], [9.4, 9.245, 24.383], [5.447, 3.991, 24.025], [8.033, 5.745, 22.918], [2.986, 9.269, 20.746], [6.918, 7.493, 22.632], [6.596, 2.242, 24.445], [6.593, 9.242, 24.442], [8.32, 9.155, 20.837], [4.537, 3.99, 20.297], [0.26, 9.086, 20.212], [1.669, 0.481, 22.621], [9.402, 5.739, 24.391], [8.675, 2.244, 20.636], [8.031, 2.246, 22.914], [2.786, 9.232, 22.92], [1.976, 9.406, 16.925], [2.113, 7.366, 16.516], [5.487, 7.256, 18.515], [9.445, 3.993, 22.429], [1.674, 7.48, 22.628], [6.918, 3.998, 22.634], [1.67, 3.981, 22.623], [8.253, 0.294, 18.679], [9.404, 2.241, 24.385], [5.449, 7.489, 24.027], [2.786, 2.233, 22.914], [6.495, 7.884, 13.955], [3.281, 0.495, 18.71], [9.359, 5.032, 15.901], [4.62, 3.098, 10.462], [0.958, 3.833, 15.711], [9.887, 9.615, 14.846], [3.407, 0.602, 15.921], [8.359, 8.491, 16.217], [7.168, 2.352, 18.328], [5.592, 3.028, 13.617], [6.76, 9.169, 17.921], [7.253, 5.934, 16.818], [0.221, 7.109, 18.408], [1.604, 2.24, 14.084], [6.861, 1.315, 14.633], [7.276, 5.074, 14.304], [2.781, 7.553, 18.719], [9.294, 7.737, 13.312]]}, "run_times": ["melt and quench of 2 cells with the learned potential PET-MAD, 64 runs (162 atoms): 1,971 to 5,144 s each on 4 vCPUs (AMD EPYC, Intel Xeon).", "r²SCAN relaxation, 126 runs (162 atoms): 99 to 1,410 s each on 16 vCPUs (AMD EPYC, Intel Xeon).", "HSE06 single point, 4 runs (162 atoms): 381 to 1,614 s each on 16 vCPUs (AMD EPYC, Intel Xeon)."]}